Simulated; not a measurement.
{"material": "amorphous SiO₂/largely crystalline HfO₂ with an oxide layer of 75% Th and 25% Ba", "family": "dipole layers between amorphous silica and largely crystalline hafnia", "design": {"dopant": "Th", "codopant": "Ba", "share": 25}, "added_cations_1e14_per_cm2": {"Ba": 1.81, "Th": 5.44}, "method": "Learned potentials made this structure. NEP89 quenched the two films, and PET-MAD relaxed them, and then, with every mass set to 25 u, melted the middle of the stack at 5000 K, held it at 3200 K for 4.5 ps, cooled it to 1400 K in 9 ps and then to 100 K, and relaxed it. r²SCAN at 500 eV (PAW, Γ point, dipole correction) then relaxed it for up to 12 steps, towards 0.12 eV/Å. Atoms tagged 0 stayed where the potentials put them, and those tagged 2 moved as one body. The undoped stacks' and crystalline oxides' values were calculated beforehand in the DFT code, with the same PAW files. A threshold shift is the vacuum step of a blank, which is the same stack with a layer of HfO₂, less this stack's.", "check_against_measurements": "This method missed its check: for six elements, differences between mean shifts were 0.32 V off, where 0.25 was allowed and predicting no change gives 0.44. That supports a large change's direction, and not its size. The other quantities are unchecked. No measured shift was compared for Ba. No measured shift was compared for Th.", "limits": "There is no silicon channel, gate metal or fixed charge, and the layer was put at the interface by hand. The potentials have no explicit long-range electrostatics. PET-MAD's energies favour large dipoles more than r²SCAN's do, so it probably exaggerates differences between layers. The slab's free faces can set its gap. The melt's height is fixed by an assumed volume for each oxide, which the added thickness mostly repeats.", "note": "This is one small glass. Its step scatters from glass to glass by 0.6 to 1.2 V, depending on the layer, so only the mean of many is a prediction. A state's shares are as the DFT code divides it among the atoms, and another division would give other shares.", "zero_of_the_shifts": "The blank only adds HfO₂ to HfO₂, which should shift nothing, yet its vacuum step lies 0.26 ± 0.05 V from that of the stack with no layer, for an unknown cause. So the zero of these shifts is unsure by about that much, and those from the blank were mostly more negative than the measured ones.", "threshold_shift_of_all_cells_V": {"mean": -0.793, "standard_error": 0.072, "cells": 128, "mean_from_the_stack_with_no_layer": -0.529}, "r2SCAN": {"vacuum_step_hafnia_less_silica_eV": -1.047, "slab_gap_eV": 4.034, "highest_filled_state_shares": {"O": 0.93, "Si": 0.05, "Hf": 0.0, "Ba": 0.01, "Th": 0.0}, "lowest_empty_state_shares": {"O": 0.46, "Si": 0.03, "Hf": 0.08, "Ba": 0.01, "Th": 0.43}, "threshold_shift_V": -0.571, "largest_force_left_eV_per_angstrom": 1.449, "dopants": {"Ba": {"effective_coordination_number": 6.09, "oxygen_bond_angstrom": 2.786, "share_of_its_oxygens_on_Si": 0.82, "share_of_its_oxygens_on_Hf": 0.18}, "Th": {"effective_coordination_number": 5.85, "oxygen_bond_angstrom": 2.354, "share_of_its_oxygens_on_Si": 0.29, "share_of_its_oxygens_on_Hf": 0.68}}, "Si_O_Si_bridges": 42, "oxygens_on_one_Si": 12, "O_O_bonds": 0}, "structure_from_the_learned_potentials": {"cell_angstrom": [10.5, 10.5, 30.0], "elements": "O O O O Si O Si O O O O O Si O O Si Si Si O Si Si O O O Si O Si O O Si O O O Si O O O O O Si Si O O Si O O O O O Si Si O O O O O O Si Si O Si O O O Si Si O O Si O O Si O O Hf Hf O O O O O O O O O Hf Hf O Hf O Hf Hf Hf Hf O O Hf O Hf O O O O O O O O Hf Hf O Hf Hf Hf O O O Hf O O O O O O Hf O Hf O O O O O O Hf Hf O O O Hf O O O O Hf Hf O O O Ba Th O Th O Th Th O O Th Th Ba O O O O O O O", "tags": "1011000011011110101110010000111011011111000100010111010000001110010100101121121211222112121112222122121112122222112222212112111112122121111222121111111111111111111111", "positions_angstrom": [[3.741, 9.034, 8.831], [8.443, 6.073, 7.968], [5.098, 4.782, 10.596], [8.466, 10.444, 14.106], [9.724, 2.888, 8.449], [2.887, 0.908, 8.153], [4.263, 3.494, 7.121], [10.034, 6.24, 5.958], [0.271, 3.359, 14.684], [5.027, 8.072, 18.508], [4.219, 4.968, 6.454], [9.387, 6.552, 10.548], [4.763, 3.256, 10.113], [2.081, 2.315, 13.091], [8.852, 8.288, 12.563], [7.697, 0.242, 5.979], [4.7, 1.958, 15.278], [8.454, 5.959, 6.335], [3.926, 7.996, 13.938], [0.778, 1.993, 13.967], [3.418, 3.179, 12.832], [3.634, 6.554, 8.316], [2.22, 6.694, 6.152], [0.933, 0.751, 14.962], [1.938, 1.7, 7.067], [7.77, 4.581, 5.744], [6.352, 8.117, 6.238], [4.83, 7.526, 6.094], [7.456, 4.998, 9.913], [7.445, 1.404, 10.235], [7.681, 1.211, 11.843], [3.028, 2.708, 6.365], [8.921, 8.828, 9.216], [8.903, 5.506, 9.385], [8.655, 2.882, 7.262], [8.857, 1.961, 9.583], [5.554, 7.24, 9.913], [0.423, 9.244, 17.345], [6.145, 2.355, 9.998], [8.588, 1.295, 13.178], [7.491, 9.409, 8.622], [9.236, 10.458, 5.535], [0.541, 7.594, 8.053], [8.346, 8.79, 14.089], [6.641, 9.567, 5.506], [3.904, 3.24, 8.714], [10.012, 4.357, 9.084], [6.946, 10.32, 9.893], [6.643, 8.289, 7.821], [3.92, 7.558, 9.553], [6.238, 5.894, 10.538], [1.21, 9.462, 9.882], [7.672, 0.173, 7.613], [10.138, 1.552, 12.825], [0.144, 10.117, 7.82], [0.609, 8.67, 5.651], [5.844, 3.1, 6.95], [0.024, 8.908, 8.901], [0.727, 7.261, 6.452], [7.322, 1.73, 5.427], [8.618, 6.764, 11.998], [3.282, 0.08, 10.892], [3.269, 4.761, 13.14], [1.306, 0.767, 5.895], [0.179, 10.134, 6.19], [2.793, 10.247, 9.421], [0.671, 2.4, 7.868], [6.983, 6.568, 11.843], [3.73, 6.478, 6.719], [7.495, 7.1, 5.692], [3.809, 2.795, 11.306], [7.357, 3.101, 6.333], [1.537, 7.056, 14.991], [3.887, 0.239, 19.237], [7.559, 7.129, 24.145], [5.233, 4.806, 17.103], [1.088, 0.323, 19.427], [8.706, 1.88, 24.573], [2.466, 3.185, 18.728], [9.033, 3.631, 22.76], [9.89, 5.667, 16.493], [10.015, 8.525, 20.883], [3.456, 5.376, 24.571], [1.059, 3.627, 22.567], [1.02, 8.879, 24.526], [2.552, 0.197, 20.657], [0.812, 3.49, 20.41], [8.708, 8.878, 24.573], [6.747, 2.977, 20.378], [6.307, 3.632, 22.561], [3.274, 6.158, 14.559], [3.978, 7.154, 19.969], [0.742, 6.99, 20.149], [7.559, 3.63, 24.147], [3.462, 8.883, 24.57], [6.266, 8.881, 24.514], [4.898, 8.882, 23.04], [5.495, 3.552, 18.927], [10.15, 8.88, 23.051], [3.461, 1.88, 24.569], [4.579, 2.564, 13.779], [3.778, 3.63, 22.752], [4.863, 5.48, 20.921], [9.326, 6.813, 18.943], [3.197, 9.368, 16.451], [3.782, 7.13, 22.76], [4.979, 2.219, 20.986], [4.898, 1.882, 23.04], [7.562, 0.128, 24.146], [1.017, 1.881, 24.528], [10.15, 1.881, 23.052], [2.312, 3.628, 24.15], [5.734, 9.875, 19.325], [9.274, 0.843, 17.628], [9.031, 7.133, 22.755], [6.261, 5.38, 24.517], [2.312, 7.13, 24.151], [6.308, 7.128, 22.559], [1.06, 7.132, 22.566], [6.981, 5.613, 17.425], [3.781, 0.132, 22.753], [3.87, 5.511, 18.487], [3.341, 1.78, 16.078], [2.316, 0.129, 24.152], [4.951, 6.318, 15.749], [3.819, 3.745, 20.146], [6.454, 10.089, 17.464], [2.401, 2.197, 20.942], [7.216, 1.225, 19.622], [1.014, 5.384, 24.518], [2.35, 8.289, 20.328], [8.704, 5.382, 24.57], [4.895, 5.379, 23.042], [8.781, 4.941, 18.127], [6.266, 1.882, 24.514], [1.343, 6.761, 18.158], [10.184, 5.41, 21.002], [0.276, 7.549, 16.429], [4.943, 8.719, 20.938], [9.034, 0.13, 22.76], [1.06, 0.129, 22.571], [6.309, 0.129, 22.56], [1.968, 4.88, 17.779], [10.146, 5.383, 23.046], [5.577, 0.581, 15.152], [0.11, 4.087, 18.596], [7.822, 4.649, 19.942], [1.76, 9.024, 12.553], [7.57, 1.308, 16.404], [7.522, 9.028, 19.947], [1.85, 0.444, 17.07], [2.973, 4.764, 16.11], [9.333, 0.088, 19.654], [8.954, 4.479, 14.837], [8.397, 3.407, 16.808], [2.16, 5.26, 20.313], [7.896, 7.008, 20.595], [5.151, 8.679, 15.968], [5.361, 9.199, 12.036], [3.21, 7.551, 10.965], [9.289, 8.149, 15.194], [9.177, 5.696, 13.028], [6.793, 8.495, 14.274], [8.037, 2.413, 14.208], [5.684, 3.013, 16.125], [9.962, 2.046, 20.877]]}, "structure_after_r2SCAN": {"cell_angstrom": [10.5, 10.5, 30.0], "elements": "O O O O Si O Si O O O O O Si O O Si Si Si O Si Si O O O Si O Si O O Si O O O Si O O O O O Si Si O O Si O O O O O Si Si O O O O O O Si Si O Si O O O Si Si O O Si O O Si O O Hf Hf O O O O O O O O O Hf Hf O Hf O Hf Hf Hf Hf O O Hf O Hf O O O O O O O O Hf Hf O Hf Hf Hf O O O Hf O O O O O O Hf O Hf O O O O O O Hf Hf O O O Hf O O O O Hf Hf O O O Ba Th O Th O Th Th O O Th Th Ba O O O O O O O", "tags": "1011000011011110101110010000111011011111000100010111010000001110010100101121121211222112121112222122121112122222112222212112111112122121111222121111111111111111111111", "positions_angstrom": [[3.754, 9.027, 8.835], [8.443, 6.073, 7.968], [5.076, 4.763, 10.577], [8.507, 10.399, 13.98], [9.724, 2.888, 8.449], [2.887, 0.908, 8.153], [4.263, 3.494, 7.121], [10.034, 6.24, 5.958], [0.436, 2.506, 15.104], [5.043, 7.947, 18.188], [4.219, 4.968, 6.454], [9.348, 6.478, 10.588], [4.794, 3.239, 10.077], [1.882, 2.592, 12.85], [8.839, 8.137, 12.589], [7.697, 0.242, 5.979], [4.62, 1.906, 15.221], [8.454, 5.959, 6.335], [4.045, 7.887, 13.922], [0.857, 1.701, 13.682], [3.385, 3.176, 12.705], [3.634, 6.554, 8.316], [2.22, 6.694, 6.152], [1.321, 0.208, 14.146], [1.938, 1.7, 7.067], [7.77, 4.581, 5.744], [6.352, 8.117, 6.238], [4.83, 7.526, 6.094], [7.425, 4.964, 9.873], [7.447, 1.415, 10.217], [7.583, 1.291, 11.846], [3.028, 2.708, 6.365], [8.924, 8.817, 9.215], [8.878, 5.477, 9.385], [8.655, 2.882, 7.262], [8.872, 1.957, 9.589], [5.584, 7.23, 9.916], [0.192, 9.078, 17.439], [6.166, 2.354, 9.899], [8.524, 1.296, 13.156], [7.491, 9.409, 8.622], [9.236, 10.458, 5.535], [0.541, 7.594, 8.053], [8.419, 8.745, 14.103], [6.641, 9.567, 5.506], [3.904, 3.24, 8.714], [10.012, 4.357, 9.084], [6.971, 10.32, 9.901], [6.643, 8.289, 7.821], [3.957, 7.547, 9.544], [6.225, 5.86, 10.534], [1.213, 9.446, 9.88], [7.672, 0.173, 7.613], [10.03, 1.69, 12.702], [0.144, 10.117, 7.82], [0.609, 8.67, 5.651], [5.844, 3.1, 6.95], [0.024, 8.908, 8.901], [0.727, 7.261, 6.452], [7.322, 1.73, 5.427], [8.582, 6.613, 12.054], [3.307, 0.088, 10.876], [3.366, 4.771, 12.947], [1.306, 0.767, 5.895], [0.179, 10.134, 6.19], [2.787, 10.236, 9.428], [0.671, 2.4, 7.868], [6.956, 6.431, 11.885], [3.73, 6.478, 6.719], [7.495, 7.1, 5.692], [3.887, 2.702, 11.26], [7.357, 3.101, 6.333], [1.603, 6.97, 14.705], [4.294, 0.026, 19.336], [7.868, 6.852, 23.878], [5.831, 4.769, 17.044], [1.405, 0.326, 18.949], [9.016, 1.602, 24.306], [2.709, 3.066, 18.628], [9.342, 3.354, 22.493], [9.992, 5.702, 16.352], [10.402, 8.474, 20.663], [3.765, 5.098, 24.304], [1.368, 3.349, 22.3], [1.329, 8.602, 24.259], [2.683, -0.041, 20.366], [1.112, 3.193, 20.164], [9.017, 8.6, 24.306], [7.134, 2.676, 20.165], [6.616, 3.354, 22.294], [3.38, 6.013, 14.471], [4.142, 6.859, 19.704], [0.98, 6.827, 20.037], [7.868, 3.352, 23.88], [3.771, 8.606, 24.302], [6.575, 8.604, 24.247], [5.207, 8.604, 22.773], [5.911, 3.344, 18.711], [10.459, 8.603, 22.784], [3.77, 1.603, 24.302], [4.408, 2.474, 13.724], [4.087, 3.352, 22.485], [5.221, 5.225, 20.651], [9.616, 6.621, 18.939], [2.846, 9.175, 16.285], [4.092, 6.853, 22.493], [5.354, 1.98, 20.727], [5.207, 1.604, 22.773], [7.871, -0.149, 23.879], [1.326, 1.604, 24.261], [10.459, 1.603, 22.785], [2.621, 3.351, 23.883], [5.964, 9.568, 19.096], [9.527, 0.96, 17.159], [9.34, 6.855, 22.488], [6.57, 5.103, 24.25], [2.621, 6.852, 23.884], [6.618, 6.851, 22.292], [1.37, 6.855, 22.299], [7.199, 5.903, 17.982], [4.09, -0.145, 22.486], [4.242, 5.252, 18.161], [3.252, 1.644, 15.976], [2.625, -0.148, 23.885], [5.079, 6.063, 15.683], [4.184, 3.478, 19.931], [6.583, 9.893, 17.22], [2.74, 1.959, 20.754], [7.561, 1.036, 19.149], [1.323, 5.107, 24.251], [2.655, 8.164, 20.139], [9.013, 5.105, 24.303], [5.204, 5.102, 22.775], [9.108, 4.866, 18.068], [6.575, 1.605, 24.246], [1.586, 6.645, 17.972], [10.647, 5.041, 20.74], [0.515, 7.487, 16.301], [5.432, 8.205, 20.63], [9.343, -0.148, 22.494], [1.369, -0.149, 22.304], [6.618, -0.148, 22.293], [2.246, 4.772, 17.636], [10.455, 5.106, 22.779], [5.535, 0.553, 15.12], [0.374, 3.907, 18.3], [8.23, 4.312, 19.818], [1.62, 8.657, 12.555], [7.476, 1.353, 16.502], [7.832, 8.825, 19.592], [1.55, 0.408, 16.573], [2.638, 4.67, 15.782], [9.647, -0.264, 19.193], [9.504, 4.218, 14.772], [8.087, 3.778, 16.648], [2.587, 5.263, 20.032], [7.768, 6.754, 20.248], [5.023, 8.659, 15.864], [5.286, 9.277, 12.041], [3.255, 7.527, 10.951], [9.538, 8.215, 15.106], [9.171, 5.501, 13.041], [6.884, 8.443, 14.398], [8.072, 2.404, 14.257], [5.59, 2.957, 16.051], [10.281, 1.755, 20.589]]}, "run_times": ["melt and quench of 2 cells with the learned potential PET-MAD, 64 runs (166 atoms): 2,287 to 4,981 s each on 4 vCPUs (AMD EPYC, Intel Xeon).", "r²SCAN relaxation, 128 runs (166 atoms): 161 to 1,592 s each on 16 vCPUs (AMD EPYC, Intel Xeon).", "HSE06 single point, 4 runs (166 atoms): 442 to 631 s each on 16 vCPUs (AMD EPYC)."]}